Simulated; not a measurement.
{"formula": "Ti7SiN8", "space_group": "Fm-3m", "property": "thermal expansion", "method": {"name": "the quasi-harmonic approximation to first order (Grüneisen's relation), by finite displacements in r²SCAN", "program": "The DFT code for the forces and stresses, with our own scripts for the phonons and their sums", "known_error": "In our test of r²SCAN on 24 metals, mostly elements, the mean coefficient near 300 K was typically 10% from the measured one, and nine in ten were within 27%."}, "notes": ["The phonons are frozen waves at one special wavevector, in a supercell of 32 atoms, with the crystal pulled and pushed by up to 0.8%.", "The modes and the stiffness are kept as at 0 K, so above 300 K a real crystal's coefficient usually rises further than these do.", "The full quasi-harmonic approximation, which lets the crystal soften as it swells, is no surer than the first order. Here the full approximation takes each frequency as a straight line in the strain. In our test on seven cubic crystals, a fifth to a third of its rise over the first-order value came from that simplification.", "In our test, a finer set of wavevectors typically moved the Grüneisen parameter of a group of modes by under 0.1, but by up to 0.4, and its mean frequency by up to 6%.", "The listed modes are at the volume of 0 K, and their Grüneisen parameters are for pressure from all sides. A single mode's is less sure than a group's, above all at a low frequency.", "Left out are defects, melting and other changes of phase, and any anharmonicity beyond the modes' shift with strain.", "A mean coefficient is over the directions, and at one temperature unless a range is named. The bulk moduli are Reuss's bound. Those at 0 and 300 K are the static lattice's at those temperatures' volumes, so they have only the softening that comes from swelling. The modes are grouped by frequency, and their Grüneisen parameters are weighted by heat capacity. Those, the thermal pressures and any compliances are at the volume of 0 K with zero-point motion, and the mean coefficient is the thermal pressure over three times the modulus there."], "structure": {"cell": {"a": 8.403}, "sites": [["Ti", "4a", 0, 0, 0], ["Ti", "24d", 0, 0.25, 0.25], ["Si", "4b", 0.5, 0.5, 0.5], ["N", "8c", 0.25, 0.25, 0.25], ["N", "24e", 0.2688, 0, 0]], "relaxed_in": "r²SCAN", "starting_structure": "an ordered model of a disordered alloy, made by putting other elements into a structure from the Materials Project or the Crystallography Open Database and relaxing it with the learned potential PET-OMat"}, "values": {"mean_linear_expansion_at_300_K_1e-6_per_K": 8.4, "mean_linear_expansion_by_temperature_1e-6_per_K": {"100 K": 2.9, "200 K": 6.5, "300 K": 8.4, "400 K": 9.4, "500 K": 10.0, "700 K": 10.6, "1000 K": 11.1, "1300 K": 11.4}, "mean_linear_expansion_from_300_to_1000_K_1e-6_per_K": 10.3, "fully_quasi_harmonic_expansion_at_300_K_1e-6_per_K": 8.9, "electrons_part_of_expansion_1e-6_per_K": 0.2, "mean_gruneisen_parameter_at_300_K": 2.1, "mean_frequency_by_half_of_the_modes_cm-1": {"lower": 243, "upper": 534}, "gruneisen_parameter_by_half_of_the_modes": {"lower": 2.2, "upper": 2.0}, "part_of_mean_expansion_by_half_of_the_modes_1e-6_per_K": {"lower": 5.1, "upper": 3.2}, "thermal_pressure_at_300_K_MPa_per_K": 7.0, "zero_point_swelling_percent_of_volume": 0.85, "volume_at_300_K_Å3_per_atom": 9.39, "density_at_300_K_g_per_cm3": 5.25, "static_bulk_modulus_GPa": 286, "bulk_modulus_at_0_K_GPa": 278, "bulk_modulus_at_300_K_GPa": 274, "heat_capacity_at_constant_pressure_at_300_K_J_per_K_mol_atoms": 19.2, "specific_heat_at_300_K_J_per_g_K": 0.645, "electrons_part_of_heat_capacity_J_per_K_mol_atoms": 0.3, "calculated_wavevectors": [{"at": "X", "modes_as_cm-1_and_gruneisen_parameter": [[117, 7.1], [180, 3.65], [180, 3.65], [180, 0.64], [180, 0.64], [185, 3.44], [191, 2.7], [203, 1.16], [203, 1.16], [231, 2.75], [236, 2.32], [237, 2.7], [237, 1.82], [237, 1.82], [247, 1.05], [247, 1.05], [259, 0.79], [280, 1.83], [302, 1.23], [302, 1.23], [318, 1.6], [335, 1.88], [363, 2.95], [378, 2.24], [378, 2.24], [380, 2.55], [384, 3.61], [424, 2.29], [424, 2.29], [511, 2.16], [511, 2.16], [537, 1.97], [543, 1.97], [543, 1.97], [545, 1.95], [545, 1.95], [555, 1.76], [565, 1.65], [565, 1.65], [565, 1.64], [582, 1.67], [584, 1.78], [584, 1.78], [608, 1.61], [612, 1.52], [618, 1.45], [618, 1.45], [628, 1.51]]}]}, "ground_state": {"method": "r²SCAN", "program": "dft", "energy_above_hull_meV_per_atom": 175, "magnetic_order": "none"}, "notes_on_the_results": {"notes": ["The wavevectors were chosen by the learned potentials PET-OMAD and PET-MAD, which give 6.5 and 6.4 × 10⁻⁶/K for the mean coefficient, on structures that the potentials relaxed and DFT didn't. In our tests such a set typically missed a denser one's mean coefficient by 1%, and one time in ten by 4%.", "No mode at these wavevectors has a negative Grüneisen parameter.", "In DFT the crystal has no imaginary mode at the wavevectors that were calculated for these numbers, near the volume that zero-point motion gives it. The electrons are smeared by 0.25 eV, which can hide an instability that comes from states near the Fermi level. The crystal is stable throughout the zone in the learned potentials PET-OMAD, PET-MAD and PET-OMat, on structures that the potentials relaxed and DFT didn't.", "A separate calculation of its harmonic spectrum, by frozen waves, found no imaginary mode at its own wavevectors."]}, "run_times": {"this_property": ["The learned potential PET-OMAD, relaxation, and quasi-harmonic phonons in supercells (16-atom unit cell): 1.8 min on 4 vCPUs (AMD EPYC).", "The learned potential PET-MAD, relaxation, and quasi-harmonic phonons in supercells (16-atom unit cell): 2.2 min on 4 vCPUs (AMD EPYC).", "The learned potential PET-OMat, relaxation, and quasi-harmonic phonons in supercells (16-atom unit cell): 1.7 min on 4 vCPUs (AMD EPYC).", "r²SCAN single point, 8 runs (16 atoms, 7×7×7 k-mesh): 11 to 13 s each on 4 vCPUs (AMD EPYC), summing to 94 s.", "r²SCAN single point, 10 runs (32 atoms, 96 k-points): 29 to 39 s each on 16 vCPUs (AMD EPYC), summing to 5.7 min.", "Together these used 2.0 vCPU-hours."]}}